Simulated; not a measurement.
{"film": "amorphous In₂O₃", "defect": "one added H", "method": "Plane-wave PAW DFT in VASP 6.6.1, with the potentials In_d, Ga_d_GW, Zn, O and H, at 450 eV, in a periodic amorphous cell of about 72 metal atoms, made self-consistent at the one k-point (¼, ¼, ¼). Each run begins with a rough one in PBEsol, which in a charged cell gives a BRMIX warning, as it starts from neutral atoms. Every run is a single point at a structure that r²SCAN relaxed in our DFT code, in a cell that a learned potential had quenched. A defect's structure is a minimum from a search about one site. It needn't be the lowest there, nor its charge the stable one. The cell has one defect for about 100 O, and a uniform background cancels any charge. Its O are matched to the perfect film's by the least movement, which also names any vacant site, and a distance from the defect is from the nearest of that site and its H. r²SCAN and LAK are meta-GGAs, and HSE06 is a screened hybrid. A shift is a core electron's binding energy, as XPS sees it, less its element's mean in the perfect cell. An initial-state shift has no hole, and is that of the depth of r²SCAN's 1s level, for the metals too. A shift with the hole comes from the cost in total energy of taking an electron from one atom's O 1s, In 3d, Ga 2p or Zn 2p shell and out of the cell, while the valence electrons relax, without spin, and the atoms and the other core electrons are held. That cost less the 1s level's depth is set against its mean over eight O, or two atoms of that metal, drawn at random from the perfect cell, and the difference is added to the initial-state shift. A defect's cell is aligned with the perfect one on the levels of the half of the atoms that lie furthest from the defect. The atoms described are any hydroxyl's O, the nearest metal to any H on metal and, where electrons are trapped, the nearby metal or pair of metals whose spheres gain most s electrons in r²SCAN. Beside an H, those must also match the metals that hold the electrons in our DFT code. If that leaves no O or no metal, the most changed one is added, which is that within 4 Å whose 1s level the defect moves most, up or down. In, Ga and Zn count as bonded to O within 2.65, 2.35 and 2.5 Å, and to H within 2.45, 2.2 and 2.25, and H to O within 1.3.", "film's_making": "The film is modelled by 7 cubic, periodic and stoichiometric cells of 180 atoms, with no surface and no hydrogen of their own. A learned potential cooled each from a melt, at 30 K/ps from 1,900 to 700 K, at no pressure. Most compositions were cooled more slowly, but those like this one then tend to crystallise. 5 more of this film's cells were dropped for beginning to crystallise. r²SCAN relaxed the cells to zero pressure, though a cube keeps a shear stress of about 1 GPa, and aged them: it put a vacancy (neutral, and +2) or a proton at each O, or a hydride beside each metal atom, relaxed, undid that and relaxed again, and kept any form that was over 0.04 eV lower with no O–O or metal–metal bond. A wider search can still find lower ones. A sputtered or ALD film isn't made so, and its structure may differ.", "known_errors": "An initial-state shift can have the wrong sign beside a defect: in our first 450 or so defects, r²SCAN's hole added 0.4 to 1.0 eV at a hydroxyl, and took 0.3 to 1.0 eV from a metal with trapped electrons, 0.2 ± 0.1 from a hydride's metal and 0.1 ± 0.2 from an O beside a vacancy. Beside a charged defect that was alone, with no free carriers, the shifts would be roughly 0.2 eV higher for each positive charge and lower for each negative one, which can be 100% of them, and that isn't added. The few drawn atoms leave the zero of the shifts with a hole unsure by about 0.04 eV, or 8% of a shift of 0.5 eV. In five defects' cells, a cutoff of 600 eV or four k-points moved r²SCAN's shifts by at most 0.01 eV, or 2% of their mean size. Between gases, such shifts were within about 5% of those of PySCF with all electrons, though each metal had only two or three gases. No larger cell was tried, and no second code has repeated a film.", "lab_check": "Against hydroxyls' measured O 1s shifts in eight crystalline hydroxides and oxyhydroxides, r²SCAN's were 14% (0.16 eV) off on average, mostly too small, which passes our bar of 25%. LAK's and HSE06's were 12% off. In amorphous InGaZnO₄, ZnGa₂O₄ and ZnAl₂O₄, seven separations of O 1s from a metal's line, less the same in that metal's own oxide, were 92% (0.23 eV) off in r²SCAN, which misses that bar, though the sources themselves scatter by 0.1 to 0.3 eV. The shifts of metal–metal bonds in GaSe and InSe had the right sign and were 33% too small, but are too few for a test. No shift at a vacancy or a hydride was checked.", "series": "XPS shifts: added H atoms in amorphous In₂O₃", "cell": {"name": "cell 1, site 163", "atoms_with_no_defect": "In72 O108", "side_Å": 13.46, "film's_density_g/cm³": 6.77}, "charge": "−1", "hydrogen_is": "H on metal", "atoms_within_4_Å_of_the_defect_or_described_below,_by_their_numbers_in_this_cell,_xyz_in_Å": "H 180: 0.00 0.00 0.00; In 9: -1.86 -0.02 0.53; In 44: 0.29 -1.97 -0.35; O 138: -1.58 -1.49 -1.31; O 121: -1.08 -1.61 1.72; O 114: 1.99 1.67 -0.11; O 142: 1.88 -1.52 1.10; O 176: -1.37 1.91 1.37; In 34: 0.64 2.55 1.26; O 172: -2.35 1.36 -1.08; In 54: 0.64 -0.97 2.80; O 144: 1.75 -1.59 -1.89; O 163: 1.35 0.98 2.55; In 11: 3.03 0.28 0.96; In 61: -1.73 0.33 -2.73; O 156: -0.10 1.81 -3.02; O 117: -0.11 3.53 -0.50; In 32: 1.61 2.70 -1.83; O 141: -3.86 -0.43 0.59", "about_this_form": ["This form came from a search for H on metal, which usually isn't the lowest at this charge: in r²SCAN a hydroxyl beside a metal–metal bond is often lower."], "atoms": [{"line": "O 1s of atom 138", "is": "the most changed O within 4 Å", "neighbours_(and_how_many_O_each_metal_has)": "In at 2.15 Å (5 O), In at 2.16 Å (6 O), In at 2.31 Å (6 O), In at 2.37 Å (5 O)", "from_the_defect_Å": 2.53, "in_the_perfect_film": "In at 2.12 Å (6 O), In at 2.21 Å (5 O), In at 2.30 Å (6 O), In at 2.31 Å (6 O)", "moved_from_there_Å": 0.27, "initial-state_shift_in_r²SCAN_eV": -0.44, "of_which_the_change_from_the_perfect_film_eV": -0.41, "shift_with_the_hole_eV": {"r²SCAN": -0.58, "LAK": -0.61, "HSE06": -0.63}}, {"line": "In 3d of atom 9", "is": "the nearest metal to an H on metal", "neighbours": "O at 2.05, 2.13, 2.16, 2.17 and 2.37 Å; H at 1.93 Å; nearest metal In at 3.03 Å", "from_the_defect_Å": 1.93, "in_the_perfect_film": "O at 2.02, 2.08, 2.11, 2.15 and 2.21 Å; nearest metal In at 3.05 Å", "moved_from_there_Å": 0.23, "initial-state_shift_in_r²SCAN_eV": -0.43, "of_which_the_change_from_the_perfect_film_eV": -0.13, "shift_with_the_hole_eV": {"r²SCAN": -0.51, "LAK": -0.57, "HSE06": -0.54}}], "other_atoms_within_4_Å": {"columns": "the atom (and its neighbours), its distance from the defect in Å, its initial-state shift in r²SCAN, and the change in that from the perfect film, in eV", "rows": ["In 44 (6 O and 1 H, was 6 O) 2.03 0.17 0.11", "O 121 (In4) 2.59 0.08 -0.25", "O 114 (In3) 2.60 -0.52 -0.04", "O 142 (In4) 2.66 0.01 0.10", "O 176 (In4) 2.72 -0.06 -0.09", "In 34 (6 O) 2.92 -0.18 0.09", "O 172 (In4) 2.92 -0.47 -0.31", "In 54 (5 O, was 6 O) 3.03 0.13 0.11", "O 144 (In3) 3.03 0.03 0.00", "O 163 (In4) 3.05 0.09 0.30", "In 11 (5 O) 3.19 -0.12 0.12", "In 61 (6 O) 3.25 -0.10 -0.11", "O 156 (In4) 3.53 -0.30 -0.09", "O 117 (In4) 3.57 0.15 -0.10", "In 32 (6 O) 3.64 -0.20 0.00", "O 141 (In3) 3.93 -0.64 -0.19"]}, "initial-state_shifts_in_r²SCAN_of_the_cell's_108_O": {"mean_change_from_the_perfect_film_of_the_11_within_4_Å_eV": -0.1, "greatest_eV": {"here": 0.7, "at_the_same_sites_in_the_perfect_film": 0.79}, "number_over_+0.8_eV": {"here": 0, "at_the_same_sites_in_the_perfect_film": 0}}, "rough_addition_to_the_shifts_beside_the_defect_if_it_were_alone,_with_no_background_or_free_carriers,_as_a_point_charge_in_the_film's_calculated_static_permittivity_eV": -0.16, "mean_seconds_for_one_hole_on_16_vCPUs,_with_the_last_two_starting_from_r²SCAN's_orbitals": {"the start in PBEsol": 316, "r²SCAN": 436, "LAK": 610, "HSE06": 2736}, "run_times": ["r²SCAN ground state, with core levels and field gradients, in VASP, 2 runs (180 to 181 atoms): 518 to 620 s each on 16 vCPUs (AMD EPYC, Intel Xeon).", "single points with a core hole in r²SCAN, then LAK, then HSE06, in VASP, 2 runs (181 atoms): 3,452 to 4,750 s each on 16 vCPUs (AMD EPYC, Intel Xeon).", "LAK ground state, with core levels and field gradients, in VASP (181 atoms): 995 s on 16 vCPUs (AMD EPYC).", "HSE06 ground state, with core levels and field gradients, in VASP (181 atoms): 2,108 s on 16 vCPUs (Intel Xeon)."]}